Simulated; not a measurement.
{"formula": "NaLaPd2In4", "space_group": "Amm2", "property": "electric field gradients and quadrupole couplings", "method": {"name": "r²SCAN", "program": "our DFT code", "known_error": "In our tests on 74 crystals, 83 quadrupole couplings of various elements lay typically 10% from the measured ones, and within 25% four times in five, though small ones can be far off."}, "notes": ["The gradients are for atoms at rest. Vzz is the tensor's principal value of largest size. A coupling is the size of eQVzz/h, for the isotope's tabulated quadrupole moment Q (Stone, IAEA, INDC(NDS)-0833, 2021). A site's number counts its element's sites in the structure's order.", "Spin–orbit coupling is left out, which can move the gradients at and beside In. In our tests it moved some heavy elements' by next to nothing, and Bi's in Bi₂Se₃ by over half."], "caution": "Some of these results are doubtful; see the notes after them.", "structure": {"cell": {"a": 7.779, "b": 4.564, "c": 10.332}, "sites": [["Na", "2a", 0, 0, 0], ["La", "2b", 0.5, 0, 0.1347], ["Pd", "2a", 0, 0, 0.2779], ["Pd", "2b", 0.5, 0, 0.8546], ["In", "4c", 0.1897, 0, 0.7158], ["In", "4c", 0.2921, 0, 0.425]], "relaxed_in": "r²SCAN", "starting_structure": "a calculated one from the Open Quantum Materials Database"}, "values": {"sites": {"Na": {"Vzz_1e21_V_per_m2": 0.8, "asymmetry": 0.87, "isotope": "23Na", "quadrupole_coupling_size_MHz": 2.02, "highest_NQR_line_MHz": 1.13}, "La": {"Vzz_1e21_V_per_m2": 7.47, "asymmetry": 0.38, "isotope": "139La", "quadrupole_coupling_size_MHz": 37.2, "highest_NQR_line_MHz": 7.85}, "Pd1": {"Vzz_1e21_V_per_m2": 5.42, "asymmetry": 0.59, "isotope": "105Pd", "quadrupole_coupling_size_MHz": 86.5, "highest_NQR_line_MHz": 24.5}, "Pd2": {"Vzz_1e21_V_per_m2": 12.0, "asymmetry": 0.2, "isotope": "105Pd", "quadrupole_coupling_size_MHz": 192, "highest_NQR_line_MHz": 57.2}, "In1": {"Vzz_1e21_V_per_m2": 11.6, "asymmetry": 0.27, "Vzz_axis": "at 82° to its shortest bond (to Pd)", "isotope": "115In", "quadrupole_coupling_size_MHz": 217, "highest_NQR_line_MHz": 35.9}, "In2": {"Vzz_1e21_V_per_m2": -5.06, "asymmetry": 0.71, "Vzz_axis": "towards a neighbouring Pd", "isotope": "115In", "quadrupole_coupling_size_MHz": 94.4, "highest_NQR_line_MHz": 15.1}}}, "ground_state": {"method": "r²SCAN", "program": "our DFT code", "energy_above_hull_meV_per_atom": 0, "magnetic_order": "none"}, "notes_on_the_results": {"notes": ["By Löwdin's projections, In1's p orbital along the axis of Vzz holds 0.67 electrons, and the two across it 0.79 each on average; In2's p orbital along the axis of Vzz holds 0.74 electrons, and the two across it 0.70 each on average. These counts move charge from anions to cations, so they compare only between sites with like neighbours, and to about 0.03 electron. In our tests an imbalance of under 0.2 electron followed the gradient poorly.", "The gradient at Pd1 and Pd2 is what is left of large parts that cancel. In our repeats of gradients over 0.3 × 10²¹ V/m² that passed our other checks, our DFT code's and VASP's sizes differed by over a quarter at 3 of 36 sites of Pd and 12 of 55 of Pt.", "At Na, La, Pd1 and Pd2, a coarser mesh of k-points may change the gradient by up to a quarter, or by 0.04 × 10²¹ V/m² where it is small.", "Where the asymmetry is near 1, Vzz's sign and axis say little."]}, "run_times": {"this_property": ["Our DFT code, r²SCAN single point with electric field gradients, 2 runs (8 atoms): 23 s (1,024 k-points) and 46 s (2,240 k-points) on 16 vCPUs (Intel Xeon).", "Our DFT code, r²SCAN single point (8 atoms, 540 k-points): 93 s on 4 vCPUs (Intel Xeon).", "Together these used 25 vCPU-minutes."]}}